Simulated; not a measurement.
{"material": "amorphous Si₀.₇Be₀.₃O₁.₇ on monolayer MoS₂", "family": "amorphous insulators on monolayer channels", "design": {"channel": "MoS2", "host": "Si", "guest": "Be", "share": 0.3, "nitrogen": 0}, "what": "one periodic stack of amorphous Si₀.₇Be₀.₃O₁.₇ and monolayer MoS₂, with two interfaces", "formula": "Be15Mo12H8O89S24Si35", "method": "A stack is periodic, with one perfect trigonal prismatic sheet of 12 formula units between the two faces of a film of the insulator. The film was melted and quenched alone by the learned potential PET-MAD, with every mass set to 25 u, and four hydrogens on each face, which extra anions balance (two H₂O in an oxide). Restraints kept it within 21 Å, the anions apart, and each hydrogen on an anion near its face. That potential, with D3's dispersion, laid the sheet on the film and set the stack's height. Then r²SCAN+rVV10 relaxed its atoms for up to about eight steps at Γ, and r²SCAN at one other k-point lined up the sheet and the film's middle by the potentials at their atoms. The insulator's edges are medians over 6 cells of the glass alone, which PET-MAD quenched and r²SCAN relaxed. They are from PBE0 with 1/ε∞ of exact exchange, in one snapshot of PET-MAD's zero-point and 300 K vibrations. The sheet is cut from the 2H crystal, as r²SCAN+rVV10 relaxes that. Its edges are the free sheet's in HSE06, each moved as spin–orbit coupling moves r²SCAN's. The code is our DFT code, but for the crystal, the spin–orbit shifts and the glass's ε∞, which are VASP's.", "check_against_measurements": {"summary": "This method failed its check, against 20 barriers for holes by photoemission on MoS₂ and WS₂ of one or more layers. A change of insulator was 1.31 eV off (root mean square), where 0.5 was allowed and predicting no change gives 1.28. The values were 1.0 eV off, and the worst, one each of TiO₂ and ZnO, 2.5 eV. Three changes of channel on silica were 0.95 eV off, against 0.57. Six conduction edges by internal photoemission were from 0.4 eV too low to 1.4 eV too high. These figures are from before hydrogen was tethered to the anions in the melt. The channel's gap, which the barrier for electrons subtracts, is unchecked, as are the density, the permittivity and the bonds.", "properties": {}}, "caveats": ["The barriers rest on the dipoles of the film's faces, which the potential and the assumed amount of hydrogen set, and the standard errors leave that out. The potential feels no long-range field, and nothing keeps a film unpolarised. So a stack's barriers are for the film's middle, between faces whose own can differ by 2 eV. An insulator that is grown on a sheet may meet it quite differently, and its screening of the sheet's gap isn't included.", "A stack has a gap if r²SCAN gives it over 0.3 eV at its one k-point. The others are averaged in, and the mean is unsound if they are the majority.", "By our own rule, a cell is partly crystallised if its cations' strongest Bragg peak is over half a perfect crystal's. Glassy ones have 0.15 to 0.4 of it, and some lie between.", "The hybrid's gaps of these glasses can miss those of real films by about 2 eV either way. Silica's is 9.9 eV against a measured 8.9 (Afanas'ev and Stesmans, 2000).", "The quick quench leaves defects in some films, such as molecules of water, or silicon with under four anions."], "against_photoemission": "This very pair wasn't compared. In the check's SiO₂ on monolayer MoS₂, the insulator's conduction edge over the channel's valence edge is 1.41 eV above one group's measured value. In the check's SiO₂ on multilayer MoS₂, the insulator's conduction edge over the channel's valence edge is 0.97 eV above one group's measured value. This design may miss by another amount.", "this_stack": {"electron_barrier_ev": 2.43, "hole_barrier_ev": 4.528, "r2scan_gap_at_one_k_point_ev": 2.13}, "mean_of_all_stacks": {"electron_barrier_ev": 3.12, "hole_barrier_ev": 3.838, "percent_with_a_gap": 87.5}, "partly_crystallised": false, "strongest_bragg_peak_of_the_cations": 0.194, "closest_pair_across_without_hydrogen": {"atoms": "S–O", "angstrom": 2.96}, "hydrogens_on_no_anion": 0, "oxygens_with_two_or_more_hydrogens": 2, "silicons_with_under_four_anions": 0, "quench_ps": 13.8, "structure_from_learned_potential": {"lattice_angstrom": [[11.0, 0.0, 0.0], [-5.5, 9.526, 0.0], [0.0, 0.0, 27.763]], "sites_fractional": [["Mo", 0.1665, 0.6565, 0.0561], ["S", 0.8328, 0.3227, 0.9998], ["S", 0.833, 0.323, 0.1117], ["Mo", 0.3334, 0.9903, 0.0562], ["S", 0.0002, 0.6582, 0.0005], ["S", 0.9994, 0.6563, 0.1117], ["Mo", 0.1663, 0.1566, 0.0561], ["S", 0.8332, 0.8235, 0.0001], ["S", 0.8308, 0.8216, 0.1119], ["Mo", 0.3324, 0.4884, 0.0553], ["S", 0.9994, 0.1559, 0.0002], ["S", 0.9994, 0.1564, 0.112], ["Mo", 0.4998, 0.8225, 0.0558], ["S", 0.1656, 0.4897, 0.9998], ["S", 0.1666, 0.4894, 0.1117], ["Mo", 0.4994, 0.3228, 0.056], ["S", 0.1668, 0.9902, 0.0002], ["S", 0.1669, 0.9907, 0.1123], ["Mo", 0.6655, 0.6549, 0.0554], ["S", 0.3327, 0.322, 0.9997], ["S", 0.333, 0.3236, 0.1119], ["Mo", 0.8327, 0.9898, 0.0561], ["S", 0.4993, 0.6558, 0.9993], ["S", 0.4988, 0.6536, 0.1107], ["Mo", 0.6664, 0.1564, 0.056], ["S", 0.333, 0.8237, 0.0001], ["S", 0.3333, 0.8237, 0.112], ["Mo", 0.8328, 0.4893, 0.0558], ["S", 0.4998, 0.1565, 0.0001], ["S", 0.5001, 0.1569, 0.1121], ["Mo", 0.9998, 0.8238, 0.0564], ["S", 0.6661, 0.4888, 0.9996], ["S", 0.6663, 0.4899, 0.1119], ["Mo", 0.9993, 0.3226, 0.0558], ["S", 0.667, 0.9902, 0.9999], ["S", 0.6661, 0.9899, 0.1121], ["Si", 0.1442, 0.7806, 0.5947], ["O", 0.4918, 0.5453, 0.6637], ["O", 0.2261, 0.6508, 0.2202], ["O", 0.4627, 0.359, 0.597], ["O", 0.5819, 0.9971, 0.7425], ["O", 0.9495, 0.5003, 0.2117], ["O", 0.852, 0.8345, 0.2342], ["Si", 0.8398, 0.9455, 0.2691], ["O", 0.5231, 0.0509, 0.6566], ["O", 0.6975, 0.944, 0.669], ["Be", 0.3168, 0.2495, 0.6133], ["O", 0.2533, 0.5171, 0.823], ["Be", 0.082, 0.109, 0.328], ["O", 0.4644, 0.3034, 0.3718], ["O", 0.0143, 0.3084, 0.2359], ["Si", 0.9608, 0.8748, 0.647], ["O", 0.9295, 0.5394, 0.8988], ["O", 0.2244, 0.5453, 0.4593], ["O", 0.0899, 0.7849, 0.2168], ["O", 0.2761, 0.8436, 0.3311], ["O", 0.717, 0.8563, 0.5269], ["O", 0.6883, 0.5743, 0.7431], ["Be", 0.8232, 0.9345, 0.5655], ["O", 0.5123, 0.0071, 0.2739], ["Si", 0.2536, 0.6642, 0.8111], ["O", 0.9551, 0.3751, 0.4368], ["O", 0.7113, 0.2133, 0.4944], ["Si", 0.6694, 0.4591, 0.4861], ["O", 0.7099, 0.6214, 0.4926], ["O", 0.7338, 0.9908, 0.2438], ["O", 0.1619, 0.1085, 0.7371], ["Be", 0.7385, 0.6923, 0.2267], ["O", 0.0363, 0.3432, 0.6134], ["O", 0.8969, 0.0857, 0.5894], ["Si", 0.8227, 0.9066, 0.3728], ["Be", 0.0158, 0.6218, 0.8575], ["O", 0.027, 0.7591, 0.3643], ["O", 0.2641, 0.0446, 0.8162], ["O", 0.3616, 0.5186, 0.2342], ["O", 0.6183, 0.5603, 0.2354], ["Si", 0.923, 0.3161, 0.7144], ["O", 0.4193, 0.7805, 0.8025], ["O", 0.2836, 0.1405, 0.4366], ["O", 0.7242, 0.95, 0.8179], ["O", 0.0821, 0.0981, 0.4972], ["O", 0.1724, 0.2028, 0.5819], ["Si", 0.6264, 0.6916, 0.5183], ["O", 0.5504, 0.0269, 0.8309], ["Si", 0.3808, 0.3277, 0.3277], ["O", 0.7746, 0.0073, 0.3971], ["Si", 0.6324, 0.6562, 0.7758], ["Be", 0.0153, 0.1075, 0.7173], ["Be", 0.7887, 0.6257, 0.6944], ["O", 0.9952, 0.4639, 0.6827], ["O", 0.8196, 0.7834, 0.4061], ["O", 0.7627, 0.8613, 0.3192], ["Si", 0.103, 0.4973, 0.6385], ["O", 0.9371, 0.6128, 0.8077], ["Si", 0.1783, 0.1196, 0.7959], ["O", 0.059, 0.6213, 0.2933], ["Si", 0.1375, 0.2384, 0.5266], ["Si", 0.4692, 0.4775, 0.2613], ["Be", 0.1552, 0.0491, 0.4641], ["Si", 0.0865, 0.5392, 0.4365], ["O", 0.0862, 0.7958, 0.5443], ["O", 0.417, 0.7404, 0.2911], ["O", 0.2791, 0.3808, 0.5138], ["Si", 0.8577, 0.9393, 0.797], ["O", 0.1147, 0.6214, 0.6052], ["Si", 0.6862, 0.0725, 0.371], ["Si", 0.3998, 0.2968, 0.4254], ["O", 0.0488, 0.6385, 0.4661], ["O", 0.7671, 0.4428, 0.4465], ["O", 0.9221, 0.6353, 0.724], ["Si", 0.5755, 0.898, 0.786], ["Si", 0.663, 0.2469, 0.5461], ["O", 0.7544, 0.1393, 0.3192], ["O", 0.5002, 0.7782, 0.2007], ["Si", 0.4171, 0.0509, 0.6167], ["Si", 0.7879, 0.3066, 0.4456], ["O", 0.0024, 0.9871, 0.3706], ["Be", 0.7489, 0.8745, 0.7049], ["O", 0.8748, 0.9849, 0.741], ["O", 0.914, 0.3925, 0.7638], ["O", 0.8356, 0.793, 0.6859], ["O", 0.7814, 0.2506, 0.5823], ["O", 0.1621, 0.6381, 0.7609], ["Si", 0.3304, 0.4544, 0.6825], ["O", 0.3313, 0.464, 0.7398], ["Be", 0.7675, 0.6846, 0.598], ["O", 0.066, 0.8162, 0.6398], ["Si", 0.4323, 0.8829, 0.3145], ["Si", 0.3761, 0.6739, 0.237], ["O", 0.1788, 0.7041, 0.8519], ["Si", 0.1267, 0.7024, 0.3427], ["O", 0.988, 0.0801, 0.2831], ["Be", 0.8498, 0.6543, 0.774], ["O", 0.6166, 0.6297, 0.5758], ["O", 0.2169, 0.2357, 0.3372], ["Si", 0.0764, 0.638, 0.2348], ["O", 0.8736, 0.8426, 0.5957], ["O", 0.7697, 0.2091, 0.6933], ["Si", 0.6827, 0.0994, 0.2656], ["Si", 0.92, 0.2418, 0.5745], ["O", 0.0088, 0.2763, 0.5256], ["O", 0.5054, 0.5499, 0.8102], ["Si", 0.3358, 0.4493, 0.7972], ["O", 0.0215, 0.2487, 0.716], ["Si", 0.99, 0.8442, 0.4015], ["O", 0.2541, 0.531, 0.658], ["O", 0.5296, 0.9405, 0.3625], ["O", 0.6979, 0.197, 0.4037], ["O", 0.6889, 0.4053, 0.5392], ["O", 0.0707, 0.883, 0.4524], ["O", 0.0159, 0.0329, 0.8187], ["Be", 0.0692, 0.7668, 0.4907], ["Be", 0.0441, 0.134, 0.6144], ["Be", 0.8903, 0.3491, 0.2254], ["O", 0.7412, 0.2327, 0.2323], ["O", 0.272, 0.2935, 0.6659], ["O", 0.7264, 0.5674, 0.6375], ["Si", 0.3351, 0.4967, 0.4711], ["O", 0.7982, 0.764, 0.8009], ["O", 0.6116, 0.7781, 0.7496], ["O", 0.3106, 0.8904, 0.6007], ["O", 0.4768, 0.6323, 0.4929], ["O", 0.3199, 0.1129, 0.6401], ["Si", 0.6445, 0.0468, 0.6879], ["Be", 0.2284, 0.1393, 0.6826], ["O", 0.3569, 0.4209, 0.4248], ["O", 0.4138, 0.3092, 0.2697], ["Si", 0.5604, 0.5057, 0.6194], ["O", 0.5125, 0.3514, 0.4695], ["O", 0.1297, 0.5943, 0.3809], ["O", 0.4544, 0.5002, 0.3193], ["O", 0.0429, 0.0451, 0.6593], ["O", 0.5107, 0.1384, 0.5693], ["Si", 0.9918, 0.5643, 0.7587], ["O", 0.2681, 0.2843, 0.8117], ["H", 0.0074, 0.2267, 0.2538], ["H", 0.1125, 0.3786, 0.2327], ["H", 0.5807, 0.8604, 0.2144], ["H", 0.0203, 0.81, 0.2257], ["H", 0.2101, 0.9478, 0.8265], ["H", 0.6291, 0.1216, 0.8291], ["H", 0.9825, 0.5264, 0.9235], ["H", 0.4667, 0.0321, 0.8234]]}, "structure_after_r2scan": {"lattice_angstrom": [[11.0, 0.0, 0.0], [-5.5, 9.526, 0.0], [0.0, 0.0, 27.763]], "sites_fractional": [["Mo", 0.1811, 0.6441, 0.0544], ["S", 0.8474, 0.3102, 0.9982], ["S", 0.8472, 0.3103, 0.1106], ["Mo", 0.3472, 0.9771, 0.0541], ["S", 0.0152, 0.6451, 0.9986], ["S", 0.0144, 0.6445, 0.1102], ["Mo", 0.1806, 0.1436, 0.0543], ["S", 0.8476, 0.8108, 0.9979], ["S", 0.8462, 0.8089, 0.1104], ["Mo", 0.347, 0.4764, 0.0538], ["S", 0.0135, 0.1435, 0.9982], ["S", 0.0138, 0.1434, 0.1107], ["Mo", 0.5137, 0.81, 0.0541], ["S", 0.1798, 0.4769, 0.9979], ["S", 0.1811, 0.477, 0.1105], ["Mo", 0.5142, 0.3104, 0.0542], ["S", 0.1806, 0.9773, 0.9979], ["S", 0.1809, 0.9775, 0.1106], ["Mo", 0.6804, 0.6427, 0.0536], ["S", 0.3472, 0.3098, 0.9978], ["S", 0.3474, 0.3106, 0.1105], ["Mo", 0.8468, 0.9768, 0.0544], ["S", 0.5136, 0.6433, 0.9975], ["S", 0.5139, 0.642, 0.1096], ["Mo", 0.6805, 0.1435, 0.0544], ["S", 0.3472, 0.8104, 0.9979], ["S", 0.3475, 0.811, 0.1103], ["Mo", 0.8476, 0.4773, 0.0543], ["S", 0.5142, 0.1437, 0.998], ["S", 0.5137, 0.1436, 0.1105], ["Mo", 0.0144, 0.8111, 0.0543], ["S", 0.681, 0.4763, 0.9977], ["S", 0.681, 0.4772, 0.1105], ["Mo", 0.0139, 0.3102, 0.0544], ["S", 0.6806, 0.977, 0.9981], ["S", 0.6798, 0.9764, 0.1106], ["Si", 0.1413, 0.7856, 0.5952], ["O", 0.4906, 0.5515, 0.6633], ["O", 0.2216, 0.6558, 0.2202], ["O", 0.4595, 0.3638, 0.5969], ["O", 0.5822, 0.0033, 0.744], ["O", 0.9436, 0.5032, 0.2128], ["O", 0.8445, 0.8344, 0.2335], ["Si", 0.8348, 0.9464, 0.2685], ["O", 0.5197, 0.0538, 0.658], ["O", 0.6951, 0.9484, 0.6698], ["Be", 0.3141, 0.2547, 0.6144], ["O", 0.2512, 0.5209, 0.8231], ["Be", 0.0772, 0.1117, 0.3276], ["O", 0.4583, 0.3057, 0.3723], ["O", 0.0111, 0.3107, 0.2336], ["Si", 0.9576, 0.8799, 0.6475], ["O", 0.9122, 0.5229, 0.8931], ["O", 0.219, 0.5486, 0.4613], ["O", 0.0837, 0.7881, 0.2187], ["O", 0.2739, 0.8465, 0.3323], ["O", 0.7164, 0.8609, 0.5265], ["O", 0.6853, 0.5782, 0.7428], ["Be", 0.8232, 0.9407, 0.565], ["O", 0.5088, 0.0102, 0.2747], ["Si", 0.2505, 0.6672, 0.8112], ["O", 0.9508, 0.3783, 0.4378], ["O", 0.7067, 0.2167, 0.4947], ["Si", 0.6643, 0.4618, 0.4857], ["O", 0.7061, 0.6245, 0.4924], ["O", 0.729, 0.9927, 0.2441], ["O", 0.1604, 0.1121, 0.738], ["Be", 0.7303, 0.6921, 0.2257], ["O", 0.0311, 0.3477, 0.6153], ["O", 0.8941, 0.0913, 0.5898], ["Si", 0.819, 0.9083, 0.3725], ["Be", 0.0099, 0.6185, 0.8566], ["O", 0.0245, 0.7609, 0.3654], ["O", 0.2614, 0.0487, 0.8171], ["O", 0.3511, 0.5174, 0.2354], ["O", 0.6095, 0.5601, 0.2351], ["Si", 0.9205, 0.3193, 0.7153], ["O", 0.4156, 0.7839, 0.802], ["O", 0.2758, 0.1455, 0.4379], ["O", 0.7218, 0.9511, 0.8186], ["O", 0.0762, 0.1005, 0.4997], ["O", 0.1696, 0.2095, 0.5835], ["Si", 0.6241, 0.6964, 0.5179], ["O", 0.5499, 0.0253, 0.8341], ["Si", 0.3744, 0.3298, 0.3281], ["O", 0.7728, 0.01, 0.3972], ["Si", 0.6305, 0.6602, 0.7761], ["Be", 0.0133, 0.1111, 0.7181], ["Be", 0.7856, 0.6297, 0.6942], ["O", 0.9949, 0.4701, 0.6846], ["O", 0.8154, 0.7848, 0.4059], ["O", 0.7586, 0.8629, 0.3191], ["Si", 0.1009, 0.5028, 0.6398], ["O", 0.937, 0.6181, 0.8062], ["Si", 0.1766, 0.1241, 0.797], ["O", 0.0575, 0.6234, 0.294], ["Si", 0.135, 0.2434, 0.5279], ["Si", 0.4612, 0.4782, 0.2615], ["Be", 0.1469, 0.0523, 0.4649], ["Si", 0.082, 0.5427, 0.4373], ["O", 0.082, 0.7987, 0.5448], ["O", 0.4124, 0.7423, 0.291], ["O", 0.2769, 0.3847, 0.5145], ["Si", 0.8562, 0.9427, 0.7977], ["O", 0.1125, 0.627, 0.6066], ["Si", 0.6832, 0.074, 0.371], ["Si", 0.3936, 0.3006, 0.4256], ["O", 0.0432, 0.6416, 0.4667], ["O", 0.7609, 0.4442, 0.446], ["O", 0.9189, 0.6382, 0.7229], ["Si", 0.5733, 0.9016, 0.7872], ["Si", 0.6599, 0.2517, 0.5463], ["O", 0.7513, 0.141, 0.3195], ["O", 0.4966, 0.773, 0.2006], ["Si", 0.4152, 0.0555, 0.6179], ["Si", 0.783, 0.3088, 0.4455], ["O", 0.9991, 0.9891, 0.3707], ["Be", 0.7462, 0.8786, 0.7057], ["O", 0.873, 0.9886, 0.7417], ["O", 0.9112, 0.3959, 0.7645], ["O", 0.8317, 0.7967, 0.686], ["O", 0.7797, 0.2584, 0.5824], ["O", 0.1608, 0.641, 0.7603], ["Si", 0.3303, 0.4606, 0.6832], ["O", 0.3337, 0.4714, 0.7404], ["Be", 0.7656, 0.6907, 0.5978], ["O", 0.0632, 0.8216, 0.6401], ["Si", 0.4292, 0.8848, 0.3146], ["Si", 0.3699, 0.6747, 0.2368], ["O", 0.1733, 0.704, 0.8519], ["Si", 0.1245, 0.7048, 0.3431], ["O", 0.9835, 0.0796, 0.283], ["Be", 0.8472, 0.6562, 0.7734], ["O", 0.6146, 0.6356, 0.5757], ["O", 0.211, 0.2385, 0.3386], ["Si", 0.0711, 0.641, 0.2352], ["O", 0.8716, 0.8484, 0.5959], ["O", 0.7678, 0.2141, 0.6933], ["Si", 0.6793, 0.1019, 0.2657], ["Si", 0.9174, 0.2479, 0.5754], ["O", 0.0087, 0.2846, 0.527], ["O", 0.5051, 0.5548, 0.8111], ["Si", 0.3357, 0.4546, 0.798], ["O", 0.0195, 0.2525, 0.7166], ["Si", 0.9861, 0.8467, 0.4016], ["O", 0.2521, 0.5352, 0.6587], ["O", 0.5271, 0.9412, 0.3628], ["O", 0.6934, 0.1979, 0.404], ["O", 0.685, 0.4096, 0.539], ["O", 0.0649, 0.8868, 0.4531], ["O", 0.0139, 0.0387, 0.8193], ["Be", 0.0642, 0.7706, 0.4909], ["Be", 0.0403, 0.1398, 0.6159], ["Be", 0.8863, 0.3513, 0.2243], ["O", 0.7377, 0.2357, 0.2329], ["O", 0.2716, 0.299, 0.6671], ["O", 0.7247, 0.5722, 0.637], ["Si", 0.3308, 0.5008, 0.4718], ["O", 0.7969, 0.7674, 0.8006], ["O", 0.6094, 0.7819, 0.7499], ["O", 0.3078, 0.896, 0.601], ["O", 0.4731, 0.6362, 0.4934], ["O", 0.3191, 0.1187, 0.6413], ["Si", 0.6424, 0.051, 0.6891], ["Be", 0.2308, 0.1463, 0.6845], ["O", 0.3519, 0.4256, 0.4253], ["O", 0.4056, 0.3099, 0.2703], ["Si", 0.5584, 0.5107, 0.619], ["O", 0.5067, 0.3546, 0.4698], ["O", 0.1275, 0.5972, 0.3819], ["O", 0.4488, 0.5021, 0.3197], ["O", 0.038, 0.0495, 0.6601], ["O", 0.5093, 0.143, 0.5706], ["Si", 0.9903, 0.5678, 0.7572], ["O", 0.2673, 0.2893, 0.8118], ["H", 0.0046, 0.2292, 0.2511], ["H", 0.1096, 0.3792, 0.229], ["H", 0.5749, 0.8598, 0.2126], ["H", 0.0105, 0.8106, 0.2244], ["H", 0.2097, 0.9547, 0.83], ["H", 0.6338, 0.113, 0.8416], ["H", 0.9496, 0.5089, 0.9223], ["H", 0.4745, 0.0444, 0.8273]]}, "definitions": "The barrier for holes is the channel's valence edge less the insulator's, and that for electrons is the insulator's conduction edge less the channel's. By our own rule, the glass's valence edge passes over one filled level for every 20 anions, which in oxides usually puts it 0.2 to 0.7 eV under the highest, and with nitrogen can put it further. Its conduction edge passes over up to as many empty levels that are spread over fewer than ten atoms.", "run_times": ["r²SCAN and HSE06 on the channel in our DFT code, 2 runs (3 to 12 atoms): 8 to 30 s each on 16 vCPUs (AMD EPYC, Intel Xeon).", "melt, quench and vibrations of the glass with PET-MAD, 6 runs (124 atoms): 3,229 to 3,577 s each on 4 vCPUs (AMD EPYC).", "r²SCAN relaxation of the glass in our DFT code, 6 runs (124 atoms): 152 to 653 s each on 16 vCPUs (AMD EPYC).", "levels of the glass in our DFT code, once with HSE06 and twice with dielectric-dependent PBE0, 6 runs (124 atoms): 196 to 462 s each on 16 vCPUs (AMD EPYC, Intel Xeon).", "melt and quench of the film with PET-MAD, 16 runs (147 atoms): 2,085 to 3,299 s each on 4 vCPUs (AMD EPYC).", "relaxation of the sheet on the film with PET-MAD and D3, 16 runs (183 atoms): 360 to 866 s each on 4 vCPUs (AMD EPYC).", "r²SCAN+rVV10 relaxation of the stack in our DFT code, 16 runs (183 atoms): 58 to 315 s each on 16 vCPUs (AMD EPYC, Intel Xeon)."]}